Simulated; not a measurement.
{"formula": "SrCuScSe2S", "space_group": "Cmcm", "property": "large polarons", "method": {"name": "r²SCAN, by Fröhlich's model and Feynman's solution of it, from the band masses, the Born charges and the vibrations at Γ", "program": "dft", "known_error": "In our tests on six simple semiconductors and halides, the electrons' coupling lay within 20% of the value that follows from measurements in five (listed by Devreese, arXiv:cond-mat/0004497) and was half of it in CuCl (whose measured phonon we took from memory), and holes, edges of d or f bands and compounds of Pb, Bi or Po weren't tested."}, "notes": ["Spin–orbit coupling is left out. Where an edge is made of the levels of Se, other than s levels, it can change that carrier's mass severalfold, and the other values change with the mass.", "Masses are in electron masses, at the polar phonons' energy from each band edge, and α is the Fröhlich coupling. The model leaves out short-range forces, which can trap a carrier whatever its α.", "Here k is in the reciprocal vectors of the cell that is given.", "The remaining notes are on the crystal's structure and ground state.", "r²SCAN puts Cu's and Ag's filled d levels too high, so such a compound's gap is typically 0.6 to 1.1 eV too narrow, and can close."], "caution": "Some of these results are doubtful; see the notes after them.", "structure": {"cell": {"a": 3.935, "b": 13.292, "c": 9.914}, "sites": [["Sr", "4c", 0, 0.2606, 0.25], ["Cu", "4c", 0, 0.5253, 0.25], ["Sc", "4a", 0, 0, 0], ["Se", "8f", 0, 0.3635, 0.5564], ["S", "4c", 0, 0.9319, 0.25]], "relaxed_in": "r²SCAN", "starting_structure": "a calculated one from the Open Quantum Materials Database"}, "values": {"electron_frohlich_coupling": 1.34, "electron_polaron_binding_meV": 42, "electron_polaron_mass_m_e": 0.84, "hole_frohlich_coupling": 1.3, "hole_polaron_binding_meV": 40, "hole_polaron_mass_m_e": 0.71, "mean_longitudinal_polar_phonon_meV": 31}, "ground_state": {"method": "r²SCAN", "program": "dft", "energy_above_hull_meV_per_atom": 0, "magnetic_order": "none"}, "notes_on_the_results": {"notes": ["ε∞ is 7.57 and ε₀ is 18.0, and 1/ε∞ − 1/ε₀, as a mean over directions, is 0.0762. The longitudinal polar modes that screen most lie between 19 and 38 meV.", "Electrons, at the zone-boundary point k = (0, 1, 0): the conductivity mass is 0.65, and α uses ⟨√m⟩² = 0.68. Summed over the polar modes, α is 1.34, and with a mean phonon of 31 meV the length √(ħ/2mω) is 13.5 Å. The polaron is bound by 41.9 meV, and its mass is 0.84.", "Holes, at Γ: the conductivity mass is 0.52, and α uses ⟨√m⟩² = 0.63. Summed over the polar modes, α is 1.30, and with a mean phonon of 31 meV the length √(ħ/2mω) is 14.1 Å. The polaron is bound by 40.3 meV, and its mass is 0.71. With the band's anisotropy, the coupling is taken to add to the polaron's mass as α = 1.61 would in a round band. By direction and band, the masses run from about 0.23 to 1.2 or more, so one mass stands for them only roughly.", "With so narrow a calculated gap, ε∞ and a light band's mass can be far off, and the polarons' values with them."]}, "run_times": {"this_property": ["r²SCAN DFPT Γ-point phonons, permittivity and Born charges with their ground state (12 atoms, 96 k-points, further k-points of its own for the field's response): 53 s on 16 vCPUs (AMD EPYC).", "r²SCAN single point with band energies, 2 runs (12 atoms, 96 k-points, bands at 56 k-points): 7 to 16 s each on 16 vCPUs.", "Together these used 20 vCPU-minutes."]}}